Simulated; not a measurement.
{"formula": "TiRu3P2", "space_group": "Pmc2_1", "property": "Mössbauer parameters", "of": {"nucleus": "99Ru"}, "method": {"name": "r²SCAN", "program": "dft", "known_error": "In our tests its isomer shifts missed 11 measured ones by 0.06 mm/s on average, of a range of 1.9."}, "notes": ["The parameters are for atoms at rest. Velocities are for the γ ray of 89.4 keV. The coupling is eQVzz, for the excited level's tabulated quadrupole moment Q of +231 mb (Stone, IAEA, INDC(NDS)-0833, 2021). A site's number counts its element's sites in the structure's order.", "The isomer shift is against Ru metal, from the density at the nucleus by a straight line that is fitted to the measured shifts of 11 sites. Four of those are complex ions, which we calculated in salts of our own choice. We haven't compared this nucleus's calculated couplings with measured ones.", "Where the asymmetry is near 1, the signs and Vzz's axis say little."], "structure": {"cell": {"a": 3.75, "b": 6.813, "c": 6.288}, "sites": [["Ti", "2a", 0, 0.0867, 0], ["Ru", "2a", 0, 0.317, 0.377], ["Ru", "2b", 0.5, 0.1933, 0.6737], ["Ru", "2b", 0.5, 0.4044, 0.0586], ["P", "2a", 0, 0.3805, 0.7414], ["P", "2b", 0.5, 0.132, 0.291]], "relaxed_in": "r²SCAN", "starting_structure": "a guess, made by putting other elements into another crystal's structure, and relaxing or resizing it with learned potentials"}, "values": {"sites": {"Ru1": {"isomer_shift_mm_per_s": -0.3, "quadrupole_coupling_mm_per_s": 0.16, "Vzz_1e21_V_per_m2": 2.06, "asymmetry": 0.06, "Vzz_axis": "at 14° to its shortest bond (to P)"}, "Ru2": {"isomer_shift_mm_per_s": -0.3, "quadrupole_coupling_mm_per_s": 0.16, "Vzz_1e21_V_per_m2": 2.08, "asymmetry": 0.55, "Vzz_axis": "at 58° to its shortest bond (to P)"}, "Ru3": {"isomer_shift_mm_per_s": -0.65, "quadrupole_coupling_mm_per_s": -0.52, "Vzz_1e21_V_per_m2": -6.66, "asymmetry": 0.93, "Vzz_axis": "at 14° to its shortest bond (to P)"}}, "mean_isomer_shift_mm_per_s": -0.42}, "ground_state": {"method": "r²SCAN", "program": "dft", "energy_above_hull_meV_per_atom": 0, "magnetic_order": "none"}, "notes_on_the_results": {"notes": ["By Löwdin's projections, Ru1's d orbitals hold 7.48 electrons, and dxy + dx²−y² − (dxz + dyz)/2 − dz² is +0.06, with z along the axis of Vzz; Ru2's d orbitals hold 7.48 electrons, and dxy + dx²−y² − (dxz + dyz)/2 − dz² is +0.03, with z along the axis of Vzz; Ru3's d orbitals hold 7.41 electrons, and dxy + dx²−y² − (dxz + dyz)/2 − dz² is −0.04, with z along the axis of Vzz. These counts move charge from anions to cations, so they compare only between sites with like neighbours, and to about 0.03 electron. A positive imbalance makes Vzz more positive, but uneven p orbitals, which aren't counted, often outweigh it."]}, "run_times": {"this_property": ["r²SCAN single point with electric field gradients, 2 runs (12 atoms): 17 s (588 k-points) and 32 s (1,176 k-points) on 16 vCPUs (AMD EPYC).", "r²SCAN single point (12 atoms, 588 k-points): 28 s on 16 vCPUs (AMD EPYC).", "Together these used 21 vCPU-minutes."]}}